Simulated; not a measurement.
{"formula": "ZrSb", "space_group": "Cmcm", "property": "Bader charges", "method": {"name": "r²SCAN, with Bader's analysis of the density", "program": "our DFT code", "known_error": "In our tests on over 100 crystals, our DFT code's and VASP's mean charges of an element differed by 0.01 e in the median, and by about 0.3 e at most, in perchlorates, where our DFT code's match a calculation with all the electrons."}, "notes": ["Sites are numbered by element in the order of the structure's list, and are given only where an element's atoms differ by 0.05 e or more.", "A Bader charge is not an oxidation state: in a salt it's usually smaller, and in an alloy it also counts how the atoms share the space.", "Our own script averages the atoms' charges, and gives any maximum of the density on a bond between two like atoms of a non-metal or metalloid to those atoms.", "Electrons between the atoms, as in an electride, count as an atom's unless the density has a maximum there.", "The values leave out spin–orbit coupling."], "caution": "The crystal's structure or ground state is in some doubt; see the notes after the results.", "structure": {"cell": {"a": 3.857, "b": 10.485, "c": 14.111}, "sites": [["Zr", "4c", 0, 0.1233, 0.25], ["Zr", "8f", 0, 0.4285, 0.1077], ["Sb", "4c", 0, 0.8337, 0.25], ["Sb", "8f", 0, 0.1414, 0.0487]], "relaxed_in": "r²SCAN", "starting_structure": "a calculated one from the Materials Project"}, "values": {"mean_charges_e": {"Zr": 1.25, "Sb": -1.25}, "charges_of_unlike_sites_e": {"Zr1": 1.15, "Zr2": 1.29, "Sb1": -1.5, "Sb2": -1.12}, "mean_basin_volumes_Å3": {"Zr": 17.3, "Sb": 30.2}}, "ground_state": {"method": "r²SCAN", "program": "our DFT code", "energy_above_hull_meV_per_atom": 0, "magnetic_order": "ferromagnetic", "kind_of_order_is_decided_in_this_method": false}, "notes_on_the_results": {"notes": ["The remaining notes are on the crystal's structure and ground state.", "The magnetic order is undecided, since the lowest states are too close to rank with confidence. DFT often gives a metal weak moments that the real one lacks, so this one's may not be real."]}, "run_times": {"this_property": ["Our DFT code, r²SCAN single point with Bader charges (12 atoms, 300 k-points, spin-polarised): 46 s on 16 vCPUs (AMD EPYC)."]}}